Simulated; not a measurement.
{"property": "formation energy and charge levels of a defect in a 2D semiconductor or insulator", "host": "monolayer GeSe (puckered)", "formula": "GeSe", "defect": "Pb on a site of Ge", "symbol": "Pb_Ge", "series": ["Atoms on a site of Ge, in monolayer GeSe, with what is put in changing", "Monolayers with Pb on the site of a cation, with the host changing"], "method": "Plane-wave PAW DFT in our DFT code, on a free-standing monolayer that repeats only in its plane, with no symmetry and no vibrations. r²SCAN+rVV10 made 78 rough relaxations in a cell of 48 sites at one k-point, from different sites, remade bonds, random moves and net spins, and from the lowest neutral shapes among 120 relaxations in a learned potential. The search had no starts from the learned potential PET-MAD. In 3,051 other cases its starts gave a neutral form over 0.1 eV (4% of a typical gap) below the other first starts' in 1.0%, and such a form of another defect in 2.4%. That test covered only neutral states. r²SCAN+rVV10 relaxed the lowest few at each charge in the main cell of 100 sites at Γ, and HSE06, which has no dispersion here, relaxed the lowest few of those, and each charge's shape at the next. r²SCAN+rVV10 also tried HSE06's lowest. rev-vdW-DF2 relaxed only r²SCAN+rVV10's lowest, or failing that HSE06's. Each of these three functionals has its own lattice, which is held. Forces were brought under 0.025 eV/Å. The charges from −2 to +2 were tried. The screened hybrid is a single point on HSE06's structure. It is r²SCAN with a share of exact exchange that follows the sheet's calculated screening, from 8% at short range to 100% at long range. Spin–orbit coupling is only in the values that name it, which are single points with any moment along the normal. Each listed charge's lowest state in the main cell was tested by our DFT code's search for lower electronic states. A charged cell is corrected to a lone defect by our own form of the dielectric-slab correction (after Komsa and others, Phys. Rev. X 4, 031044), with r²SCAN+rVV10's static polarisabilities and the far atoms' potentials.", "lab_check_and_known_error": "This kind missed its lab check for levels, sites and ionisation energies, and passed it for the type of doping. The levels were measured by tunnelling in Mo and W dichalcogenides on substrates, while these sheets are free, and are themselves uncertain by 0.1 to 0.35 eV. With spin–orbit shifts added, HSE06's one-electron levels missed 21 measured depths by 0.30 eV on average (14% of the gap, against a mark of 10%), mostly by being shallower, and ordered 87% of clearly different pairs rightly. Its charge transition levels missed 12 by 0.29 eV (15%), the screened hybrid's by 0.27 (14%), and both ordered only 55% rightly. HSE06 had the measured type of doping in 24 of 26 cases, and the site, shape or spin in 10 of 14, some of them measured on thicker crystals, and two hosts' ionisation energies missed by 3% on average. Before doubtful measurements were set aside those were 25 of 29, 10 of 15 and, for three hosts, 6%. No formation energy was checked against a measurement. In r²SCAN+rVV10, and mostly in Mo and W dichalcogenides, a cell about twice as large moved formation energies and levels by 0.02 eV on average (under 1% of the mean energy or gap), though a shallow carrier's can move by 0.2. In that functional VASP repeated 49 formation energies to 0.02 eV on average (0.7% of their mean size), and 99 levels to under 0.01 eV (0.3% of the gap). In 59 cases from across this kind, a search with three times the starts found an HSE06 state that was over 0.1 eV lower (4% of a typical gap) at 10 of 195 charges, by up to 0.85 eV, though at none in a Mo or W dichalcogenide.", "definitions": "A defect counts as named while its guests stay near their sites and no other atom leaves its own by most of a bond. Other defects of the same atoms, such as swaps, weren't searched in full. Charge transition levels are thermodynamic, between the lowest shapes and spins found at each charge, and include the weakly screened energy of charging a sheet in vacuum. Of the band gaps, only the screened hybrid's and G₀W₀'s have that energy too, so a level just beyond another method's edge (a negative depth) can be inside a free sheet's gap. The screened hybrid's depths can be a few tenths of an eV too large, as its gap is mostly wider than G₀W₀'s and lacks spin–orbit coupling. A substrate or a dielectric would narrow the gap, and make donors and acceptors shallower. A carrier spreads over the cell if its mean weight on the outer half of the atoms is over 60% of that on all. A charge that is only such a carrier isn't counted, and a method that doesn't hold a charge has no value for its levels. A defect that is positive at mid-gap acts as a donor, and one that is negative as an acceptor, while a neutral one may still be a deep trap. There two charges are given where a level lies within 0.1 eV, and a neutral defect's spread carrier counts as given up. The screening length is 2π times the in-plane polarisability. One-electron levels are Kohn–Sham eigenvalues above that method's valence band, aligned by the far atoms with no charge correction. They're among the ten bands on either side of the last filled one, less those that spread over the cell. Without spin or spin–orbit coupling each holds two electrons. HSE06's solid reservoirs have r²SCAN+rVV10's cells, which are scaled to its own minimum unless they hold layers, chains or molecules. In a limit that is rich in one of the host's elements, the monolayer sets the other's, and no further compound is considered. A method in which the monolayer is unstable against its elements has no such limits. Heights count from the bent sheet, and nearest atoms are in Å from the defect's middle, with z along the normal. Moments are Hirshfeld's. A small v is a vacancy.", "notes": ["Pb_Ge(-2) fits the model of its charge poorly, so its correction is less sure.", "In HSE06 the level to the charge +1 lies well inside the valence band, and isn't listed.", "At the charge -1, HSE06 didn't hold a further electron at the defect.", "In the screened hybrid the charge -2 isn't listed as stable, since it's the lowest only at Fermi levels where the perfect sheet itself traps carriers, or within 0.05 eV of those."], "host_values": {"lattice_constants_Å": {"HSE06": [3.798, 4.605], "r²SCAN+rVV10": [3.765, 4.633], "rev-vdW-DF2": [3.96, 4.285]}, "bonds_in_HSE06_Å": {"Ge–Se": [2.52, 2.57]}, "band_gap_eV": {"HSE06": 1.91, "screened hybrid": 2.65, "r²SCAN+rVV10": 1.61, "rev-vdW-DF2": 1.19, "r²SCAN+rVV10 with spin–orbit coupling": 1.57, "G₀W₀ from r²SCAN, on HSE06's structure": 2.65}, "valence_band_from_the_vacuum_eV": {"HSE06": -5.12, "screened hybrid": -5.51, "r²SCAN+rVV10": -4.99, "rev-vdW-DF2": -4.71, "r²SCAN+rVV10 with spin–orbit coupling": -4.97}, "static_screening_length_in_r²SCAN+rVV10_Å": 46.0, "carriers_trapped_by_the_perfect_sheet": {"about": "In the same cells and methods, the sheet with no defect was searched for a pair of holes or of electrons that traps itself, from joined atoms and broken bonds, and in HSE06 for a single carrier, from a few distortions. A positive depth means that they are lower trapped than in the band, and a negative one that the state is metastable. No barrier to trapping was calculated, and none of this was checked against a measurement.", "states": [{"carriers": "an electron", "structure_in_HSE06": "No bond is made or broken. The largest moment is 0.23 μB, on Ge.", "transition": "(0/-1)", "below_the_conduction_band_eV": {"HSE06": -0.34, "screened hybrid": 0.04}}, {"carriers": "two electrons", "structure_in_HSE06": "Of the host's atoms, these have drawn together: Ge–Ge from 3.94 to 2.61 Å, Ge–Se from 3.45 to 2.61 Å and Ge–Se from 3.45 to 2.74 Å. Of the host's atoms, these have drawn apart: Ge–Se from 2.57 to 3.12 Å, Ge–Se from 2.57 to 3.16 Å and Ge–Se from 2.57 to 3.47 Å. The sheet bends by 0.3 Å across the cell.", "transition": "(0/-2)", "below_the_conduction_band_eV": {"HSE06": -0.17, "screened hybrid": 0.22, "r²SCAN+rVV10": -0.33}}]}, "formation_energy_eV_per_formula_unit": {"HSE06": -0.36, "r²SCAN+rVV10": -0.17, "rev-vdW-DF2": -0.29}}, "formation_energy_when_neutral_eV": {"from fcc Pb and diamond-structure Ge": {"HSE06": -0.63, "r²SCAN+rVV10": -0.69, "rev-vdW-DF2": -0.42}, "on the two limits": "They are lower bounds, since a guest's own compounds with the host's elements may form first, which can raise them by several eV.", "Ge-rich, with Pb from fcc Pb": {"HSE06": -0.63, "r²SCAN+rVV10": -0.69, "rev-vdW-DF2": -0.42}, "Se-rich, with Pb from fcc Pb": {"HSE06": -0.99, "r²SCAN+rVV10": -0.86, "rev-vdW-DF2": -0.71}}, "charge_with_the_Fermi_level_at_mid_gap": {"HSE06": "0", "screened hybrid": "0", "r²SCAN+rVV10": "0", "rev-vdW-DF2": "0"}, "charges_stable_within_the_gap": {"HSE06": [0], "screened hybrid": [0]}, "charge_transition_levels": [{"transition": "(+2/0)", "caution": "Some of these results are doubtful; see the notes after them.", "from_the_vacuum_eV": {"HSE06": -5.66, "screened hybrid": -5.8, "r²SCAN+rVV10": -5.76, "r²SCAN+rVV10 with spin–orbit coupling": -5.75}, "above_the_valence_band_eV": {"HSE06": -0.55, "screened hybrid": -0.29, "r²SCAN+rVV10": -0.77, "r²SCAN+rVV10 with spin–orbit coupling": -0.78}, "below_the_conduction_band_eV": {"HSE06": 2.45, "screened hybrid": 2.94, "r²SCAN+rVV10": 2.37, "r²SCAN+rVV10 with spin–orbit coupling": 2.35}, "notes_on_the_results": {"caution": ["At the charge +2 the carrier is lower when spread over the cell in r²SCAN+rVV10, where a higher state that holds it is counted."]}}, {"transition": "(0/-2)", "from_the_vacuum_eV": {"HSE06": -2.88, "screened hybrid": -2.87, "r²SCAN+rVV10": -2.92, "r²SCAN+rVV10 with spin–orbit coupling": -2.98}, "above_the_valence_band_eV": {"HSE06": 2.24, "screened hybrid": 2.64, "r²SCAN+rVV10": 2.07, "r²SCAN+rVV10 with spin–orbit coupling": 1.99}, "below_the_conduction_band_eV": {"HSE06": -0.33, "screened hybrid": 0.01, "r²SCAN+rVV10": -0.46, "r²SCAN+rVV10 with spin–orbit coupling": -0.42}, "notes_on_the_results": {"caution": ["In HSE06 and the screened hybrid the perfect sheet's own level for trapped electrons is deeper than this one or within 0.2 eV of it, so in this step the defect holds them little better, if at all."]}}], "agreement_of_the_methods": "HSE06, r²SCAN+rVV10 and rev-vdW-DF2 agree on the sign of the formation energy from the elements, and span 0.27 eV, or 39% of the largest. HSE06, screened hybrid, r²SCAN+rVV10 and rev-vdW-DF2 agree on its charge at mid-gap. From the vacuum, the 3 functionals' (+2/0) levels span 0.14 eV, or 7% of HSE06's gap. From the vacuum, the 3 functionals' (0/-2) levels span 0.05 eV, or 3% of HSE06's gap.", "states": [{"charge": 2, "method": "HSE06", "net_spin_μB": 0, "structure": "One Ge lies 1.20 Å inwards and 0.23 Å sideways from a site of Ge, with 3 Se at 2.50 (×2) and 2.51 Å and 1 Ge at 2.71 Å. One Se lies 0.98 Å outwards and 1.39 Å sideways from a site of Se, with 2 Ge at 2.36 and 2.50 Å. From it, that site's other neighbours are 1 Ge at 3.85 Å. One Pb lies 0.44 Å outwards and 0.37 Å sideways from a site of Ge, with 3 Se at 2.79, 2.85 and 3.10 Å. The sheet bends by 0.3 Å across the cell.", "Bader_charges_e": ["Ge +0.68", "Se -0.61", "Pb +0.96"], "one_electron_levels_in_the_gap_eV": {"HSE06": ["1.38: empty, 49% on Se, 47% on Ge", "1.62: empty, 53% on Ge, 36% on Se, 11% on Pb", "1.72: empty, 50% on Ge, 42% on Se, 8% on Pb"], "r²SCAN+rVV10 with spin–orbit coupling": ["0.87 (×2): empty", "1.13 (×2): empty", "1.26 (×2): empty"]}, "charge_correction_eV": 2.32, "nearest_atoms": ["Ge -0.79 -0.72 -0.16", "Se 0.06 -1.29 2.12", "Pb 1.31 2.06 1.66", "Se 1.12 -1.97 -1.22", "Ge -2.01 1.57 0.58", "Ge 1.05 -3.05 0.93", "Se 1.21 2.23 -1.13", "Se -2.44 -2.43 -0.89", "Se 3.38 0.11 1.39", "Se 3.14 4.51 1.16", "Ge -2.63 -3.13 1.55", "Se -0.63 4.67 0.92", "Se -4.06 0.20 1.02", "Se -2.44 2.45 -1.65", "Ge 3.33 -0.25 -1.07", "Se -0.64 -4.76 1.17", "Ge -4.29 -0.68 -1.34", "Ge 3.19 3.91 -1.32"]}, {"charge": 0, "method": "HSE06", "net_spin_μB": 0, "structure": "One Pb lies 0.29 Å outwards and 0.13 Å sideways from a site of Ge, with 3 Se at 2.80 and 2.85 (×2) Å.", "Bader_charges_e": ["Pb +0.90"], "one_electron_levels_in_the_gap_eV": {"HSE06": [], "r²SCAN+rVV10 with spin–orbit coupling": []}, "nearest_atoms": ["Pb 0.00 0.00 1.68", "Se 0.00 0.47 -1.08", "Se -2.05 -1.96 1.39", "Se 2.04 -1.96 1.39", "Se -1.91 2.81 1.20", "Se 1.91 2.81 1.20", "Ge -1.92 -2.40 -1.08", "Ge 1.92 -2.40 -1.08", "Ge 3.88 -0.18 1.41", "Ge -3.88 -0.18 1.41"], "next_states_found": [{"higher_by_eV": {"HSE06": 0.74}, "net_spin_μB": 0, "structure": "One Ge lies 1.11 Å inwards and 0.26 Å sideways from a site of Ge, with 3 Se at 2.41, 2.49 and 2.51 Å and 1 Ge at 2.65 Å. One Se lies 1.02 Å outwards and 0.70 Å sideways from a site of Se, with 2 Ge at 2.41 and 2.87 Å and 1 Pb at 2.90 Å. From it, that site's other neighbours are 1 Ge at 3.31 Å. One Pb lies 0.65 Å outwards and 0.21 Å sideways from a site of Ge, with 3 Se at 2.85, 2.87 and 2.90 Å. The sheet bends by 0.4 Å across the cell."}]}, {"charge": -2, "method": "HSE06", "net_spin_μB": 0, "structure": "One Pb lies 0.43 Å outwards and 0.48 Å sideways from a site of Ge, with 2 Se at 2.82 and 3.02 Å and 1 Ge at 2.88 Å. From it, that site's other neighbours are 1 Se at 3.39 Å. Of the host's atoms, these have drawn apart: Ge–Se from 2.57 to 3.37 Å. The sheet bends by 0.4 Å across the cell.", "Bader_charges_e": ["Pb +0.59"], "one_electron_levels_in_the_gap_eV": {"HSE06": ["1.04: filled, 50% on Ge, 28% on Se, 23% on Pb"], "r²SCAN+rVV10 with spin–orbit coupling": ["0.98 (×2): filled"]}, "charge_correction_eV": 2.23, "nearest_atoms": ["Pb 0.00 0.00 2.03", "Se 0.37 0.40 -0.73", "Se 2.40 -2.31 1.41", "Ge -2.87 -0.30 1.90", "Se -1.58 -2.55 1.68", "Se -1.45 2.90 1.34", "Se 2.31 2.77 1.40", "Ge -1.49 -2.57 -0.80", "Ge 2.29 2.03 -1.01", "Ge 4.16 -0.54 1.58", "Ge 2.32 -2.60 -1.03", "Ge -1.50 2.05 -1.07"]}], "run_times": ["r²SCAN+rVV10 single point in our DFT code (48 atoms): 20 s on 4 vCPUs (AMD EPYC).", "r²SCAN+rVV10 rough relaxations of the search, up to eight in turn, in our DFT code, 19 runs (48 atoms): 50 to 1,808 s each on 4 vCPUs (AMD EPYC 9755).", "relaxations with a learned potential, and not DFT (48 atoms): 2 s on one shared H100.", "r²SCAN+rVV10 single point in our DFT code, 6 runs (100 atoms): 39 to 164 s each on 16 vCPUs (AMD EPYC, AMD EPYC 9755).", "r²SCAN+rVV10 relaxation in our DFT code, 10 runs (100 atoms): 106 to 596 s each on 16 vCPUs (AMD EPYC 9755, Intel Xeon 6975P-C, Intel Xeon Platinum 8488C).", "HSE06 single point in our DFT code (100 atoms): 10 s on one H200.", "HSE06 relaxation in our DFT code, 10 runs (100 atoms): 16 to 36 s each on one H100.", "HSE06 search for a lower electronic state in our DFT code, 4 runs (100 atoms): 35 to 39 s each on one H100.", "r²SCAN+rVV10 search for a lower electronic state in our DFT code, 4 runs (100 atoms): 281 to 482 s each on 16 vCPUs (AMD EPYC 9755).", "screened hybrid single point in our DFT code (100 atoms): 30 s on one H200.", "screened hybrid single point with a search for a lower electronic state in our DFT code, 4 runs (100 atoms): 46 to 94 s each on one H100.", "rev-vdW-DF2 single point in our DFT code (100 atoms): 35 s on 16 vCPUs (AMD EPYC).", "rev-vdW-DF2 relaxation with a search for a lower electronic state in our DFT code, 4 runs (100 atoms): 169 to 606 s each on 16 vCPUs (AMD EPYC 9755, Intel Xeon 6975P-C).", "r²SCAN+rVV10 spin–orbit single point in our DFT code (100 atoms): 13 s on one H200.", "r²SCAN+rVV10 spin–orbit single point with a search for a lower electronic state in our DFT code, 4 runs (100 atoms): 13 to 44 s each on one H100."]}